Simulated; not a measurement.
{"formula": "Ba3Cu3Sc4O12", "space_group": "I4/mcm", "property": "infrared spectrum", "method": {"name": "r²SCAN, from the harmonic vibrations at Γ and the Born charges, with those charges from Berry phases, and with the electronic permittivity in HSE06", "program": "dft", "known_error": "In our tests of r²SCAN on 200 measured infrared and Raman lines of 41 crystals, half of the frequencies were within 1.6% and nine in ten within 7%, soft ones worst, but no intensity was compared with a measurement; none of those tests was on a magnet."}, "notes": ["In our tests HSE06's electronic permittivity was 5% below the measured one in MnO, and 7 to 25% below PBEsol+U's in four oxides.", "By symmetry, the optical modes are 8A1g + 8B1g + 10B2g + 14Eg, seen in Raman spectra alone; 10A2u + 19Eu, seen in infrared spectra alone; and 5A1u + 9A2g + 8B1u + 5B2u, seen in neither.", "Only a few kinds of bond are examined in naming a mode's motion, so it may also stretch others.", "The lines are at their harmonic, transverse frequencies. Stability away from Γ wasn't calculated. Intensities are areas, averaged over directions and for a mole of the formula as it's written. A relative one has the largest as 100, and is null where symmetry forbids the line. Brackets give the direction of the field that is absorbed. Only the main shares of the kinetic energy are given.", "The remaining notes are on the crystal's structure and ground state.", "r²SCAN can choose the wrong magnetic order, or give one to a crystal that really has none."], "caution": "Some of these results are doubtful; see the notes after them.", "values": {"infrared_active_lines": 29, "strongest_line_cm-1": 447, "its_intensity_km_per_mol": 3070, "total_intensity_km_per_mol": 18876, "highest_polar_longitudinal_frequency_cm-1": 703, "lines": [{"frequency_cm-1": 53, "symmetry": "A2g", "relative_intensity": null, "raman_active": false, "kinetic_energy": "Ba 74%"}, {"frequency_cm-1": 66, "symmetry": "A2u (∥ c)", "relative_intensity": 0, "raman_active": false, "kinetic_energy": "Ba 97%"}, {"frequency_cm-1": 67, "symmetry": "Eu (⊥ c)", "relative_intensity": 0, "raman_active": false, "kinetic_energy": "Ba 96%"}, {"frequency_cm-1": 71, "symmetry": "Eu (⊥ c)", "relative_intensity": 8, "raman_active": false, "kinetic_energy": "Ba 88%"}, {"frequency_cm-1": 74, "symmetry": "A2u (∥ c)", "relative_intensity": 16, "raman_active": false, "kinetic_energy": "Ba 53%, Cu 25%, O 16%"}, {"frequency_cm-1": 77, "symmetry": "B1u", "relative_intensity": null, "raman_active": false, "kinetic_energy": "Ba 99%"}, {"frequency_cm-1": 85, "symmetry": "A1u", "relative_intensity": null, "raman_active": false, "kinetic_energy": "Ba 95%"}, {"frequency_cm-1": 85, "symmetry": "Eg", "relative_intensity": null, "raman_active": true, "kinetic_energy": "Ba 90%"}, {"frequency_cm-1": 85, "symmetry": "B2g", "relative_intensity": null, "raman_active": true, "kinetic_energy": "Ba 78%, Cu 17%"}, {"frequency_cm-1": 90, "symmetry": "A1g", "relative_intensity": null, "raman_active": true, "kinetic_energy": "Ba 79%, Cu 19%"}, {"frequency_cm-1": 91, "symmetry": "B1g", "relative_intensity": null, "raman_active": true, "kinetic_energy": "Ba 88%"}, {"frequency_cm-1": 96, "symmetry": "Eu (⊥ c)", "relative_intensity": 7, "raman_active": false, "kinetic_energy": "Ba 59%, O 20%"}, {"frequency_cm-1": 114, "symmetry": "A2g", "relative_intensity": null, "raman_active": false, "kinetic_energy": "O 44%, Cu 34%"}, {"frequency_cm-1": 117, "symmetry": "B1g", "relative_intensity": null, "raman_active": true, "kinetic_energy": "Cu 44%, O 33%, Sc 23%"}, {"frequency_cm-1": 120, "symmetry": "Eu (⊥ c)", "relative_intensity": 8, "raman_active": false, "kinetic_energy": "Ba 72%"}, {"frequency_cm-1": 121, "symmetry": "Eg", "relative_intensity": null, "raman_active": true, "kinetic_energy": "O 38%, Cu 31%, Sc 28%"}, {"frequency_cm-1": 123, "symmetry": "B2u", "relative_intensity": null, "raman_active": false, "kinetic_energy": "O 90%"}, {"frequency_cm-1": 132, "symmetry": "Eg", "relative_intensity": null, "raman_active": true, "kinetic_energy": "Cu 47%, O 41%"}, {"frequency_cm-1": 139, "symmetry": "B2g", "relative_intensity": null, "raman_active": true, "kinetic_energy": "Cu 78%"}, {"frequency_cm-1": 139, "symmetry": "Eu (⊥ c)", "relative_intensity": 8, "raman_active": false, "kinetic_energy": "O 44%, Cu 32%, Ba 21%"}, {"frequency_cm-1": 148, "symmetry": "B2g", "relative_intensity": null, "raman_active": true, "kinetic_energy": "O 84%"}, {"frequency_cm-1": 154, "symmetry": "A2u (∥ c)", "relative_intensity": 2, "raman_active": false, "kinetic_energy": "Cu 63%, O 19%, Sc 16%"}, {"frequency_cm-1": 162, "symmetry": "A2g", "relative_intensity": null, "raman_active": false, "kinetic_energy": "O 61%, Sc 18%"}, {"frequency_cm-1": 163, "symmetry": "B1g", "relative_intensity": null, "raman_active": true, "kinetic_energy": "O 82%"}, {"frequency_cm-1": 171, "symmetry": "B1u", "relative_intensity": null, "raman_active": false, "kinetic_energy": "Cu 62%, O 28%"}, {"frequency_cm-1": 172, "symmetry": "A1g", "relative_intensity": null, "raman_active": true, "kinetic_energy": "Cu 72%, Ba 21%"}, {"frequency_cm-1": 175, "symmetry": "Eu (⊥ c)", "relative_intensity": 0, "raman_active": false, "kinetic_energy": "O 49%, Cu 42%"}, {"frequency_cm-1": 179, "symmetry": "B2g", "relative_intensity": null, "raman_active": true, "kinetic_energy": "Cu 87%"}, {"frequency_cm-1": 182, "symmetry": "Eu (⊥ c)", "relative_intensity": 0, "raman_active": false, "kinetic_energy": "Cu 60%, O 27%"}, {"frequency_cm-1": 206, "symmetry": "Eg", "relative_intensity": null, "raman_active": true, "kinetic_energy": "O 41%, Sc 32%, Cu 27%"}, {"frequency_cm-1": 213, "symmetry": "B2u", "relative_intensity": null, "raman_active": false, "kinetic_energy": "Sc 90%"}, {"frequency_cm-1": 216, "symmetry": "B1u", "relative_intensity": null, "raman_active": false, "kinetic_energy": "O 92%"}, {"frequency_cm-1": 217, "symmetry": "Eu (⊥ c)", "relative_intensity": 2, "raman_active": false, "kinetic_energy": "O 51%, Cu 43%"}, {"frequency_cm-1": 219, "symmetry": "A2u (∥ c)", "relative_intensity": 5, "raman_active": false, "kinetic_energy": "Sc 36%, O 33%, Cu 28%"}, {"frequency_cm-1": 223, "symmetry": "Eg", "relative_intensity": null, "raman_active": true, "kinetic_energy": "O 51%, Cu 30%, Sc 19%"}, {"frequency_cm-1": 231, "symmetry": "A2g", "relative_intensity": null, "raman_active": false, "kinetic_energy": "Sc 50%, Cu 32%, O 17%"}, {"frequency_cm-1": 234, "symmetry": "A2u (∥ c)", "relative_intensity": 1, "raman_active": false, "kinetic_energy": "Sc 38%, Cu 33%, O 28%"}, {"frequency_cm-1": 238, "symmetry": "Eu (⊥ c)", "relative_intensity": 0, "raman_active": false, "kinetic_energy": "O 88%"}, {"frequency_cm-1": 243, "symmetry": "B1g", "relative_intensity": null, "raman_active": true, "kinetic_energy": "Sc 54%, Cu 31%"}, {"frequency_cm-1": 246, "symmetry": "B2g", "relative_intensity": null, "raman_active": true, "kinetic_energy": "O 85%"}, {"frequency_cm-1": 260, "symmetry": "A1g", "relative_intensity": null, "raman_active": true, "kinetic_energy": "O 76%, Sc 16%"}, {"frequency_cm-1": 262, "symmetry": "Eg", "relative_intensity": null, "raman_active": true, "kinetic_energy": "O 58%, Sc 42%"}, {"frequency_cm-1": 266, "symmetry": "Eu (⊥ c)", "relative_intensity": 34, "raman_active": false, "kinetic_energy": "O 44%, Sc 37%, Cu 17%"}, {"frequency_cm-1": 270, "symmetry": "A1u", "relative_intensity": null, "raman_active": false, "kinetic_energy": "O 64%, Sc 35%"}, {"frequency_cm-1": 271, "symmetry": "B1u", "relative_intensity": null, "raman_active": false, "kinetic_energy": "Sc 78%"}, {"frequency_cm-1": 274, "symmetry": "Eg", "relative_intensity": null, "raman_active": true, "kinetic_energy": "Sc 55%, O 42%"}, {"frequency_cm-1": 275, "symmetry": "A2u (∥ c)", "relative_intensity": 50, "raman_active": false, "kinetic_energy": "Sc 52%, O 41%"}, {"frequency_cm-1": 289, "symmetry": "A1g", "relative_intensity": null, "raman_active": true, "kinetic_energy": "O 64%, Sc 36%"}, {"frequency_cm-1": 291, "symmetry": "Eu (⊥ c)", "relative_intensity": 2, "raman_active": false, "kinetic_energy": "O 58%, Sc 38%"}, {"frequency_cm-1": 292, "symmetry": "B1g", "relative_intensity": null, "raman_active": true, "kinetic_energy": "O 85%"}, {"frequency_cm-1": 300, "symmetry": "A2g", "relative_intensity": null, "raman_active": false, "kinetic_energy": "O 58%, Sc 38%"}, {"frequency_cm-1": 304, "symmetry": "B2g", "relative_intensity": null, "raman_active": true, "kinetic_energy": "Sc 54%, O 44%"}, {"frequency_cm-1": 309, "symmetry": "Eu (⊥ c)", "relative_intensity": 86, "raman_active": false, "kinetic_energy": "O 78%"}, {"frequency_cm-1": 310, "symmetry": "B2g", "relative_intensity": null, "raman_active": true, "kinetic_energy": "O 76%, Sc 23%"}, {"frequency_cm-1": 312, "symmetry": "A1g", "relative_intensity": null, "raman_active": true, "kinetic_energy": "O 100%", "motion": "stretches Cu–O"}, {"frequency_cm-1": 325, "symmetry": "Eg", "relative_intensity": null, "raman_active": true, "kinetic_energy": "Sc 87%"}, {"frequency_cm-1": 326, "symmetry": "A2u (∥ c)", "relative_intensity": 11, "raman_active": false, "kinetic_energy": "O 85%", "motion": "stretches Cu–O"}, {"frequency_cm-1": 330, "symmetry": "A2g", "relative_intensity": null, "raman_active": false, "kinetic_energy": "O 54%, Sc 40%"}, {"frequency_cm-1": 338, "symmetry": "Eu (⊥ c)", "relative_intensity": 26, "raman_active": false, "kinetic_energy": "Sc 69%, O 29%"}, {"frequency_cm-1": 340, "symmetry": "B2u", "relative_intensity": null, "raman_active": false, "kinetic_energy": "Sc 85%"}, {"frequency_cm-1": 343, "symmetry": "A1u", "relative_intensity": null, "raman_active": false, "kinetic_energy": "Sc 56%, O 39%"}, {"frequency_cm-1": 359, "symmetry": "B2g", "relative_intensity": null, "raman_active": true, "kinetic_energy": "Sc 66%, O 31%"}, {"frequency_cm-1": 381, "symmetry": "Eu (⊥ c)", "relative_intensity": 58, "raman_active": false, "kinetic_energy": "O 52%, Sc 43%"}, {"frequency_cm-1": 400, "symmetry": "B1g", "relative_intensity": null, "raman_active": true, "kinetic_energy": "O 80%, Cu 17%", "motion": "stretches Cu–O"}, {"frequency_cm-1": 409, "symmetry": "B2u", "relative_intensity": null, "raman_active": false, "kinetic_energy": "O 92%", "motion": "stretches Sc–O"}, {"frequency_cm-1": 430, "symmetry": "A2g", "relative_intensity": null, "raman_active": false, "kinetic_energy": "O 79%", "motion": "stretches Sc–O"}, {"frequency_cm-1": 432, "symmetry": "Eu (⊥ c)", "relative_intensity": 55, "raman_active": false, "kinetic_energy": "O 70%, Sc 17%", "motion": "stretches Cu–O"}, {"frequency_cm-1": 432, "symmetry": "Eg", "relative_intensity": null, "raman_active": true, "kinetic_energy": "O 77%, Cu 20%", "motion": "stretches Cu–O and Sc–O"}, {"frequency_cm-1": 435, "symmetry": "A1g", "relative_intensity": null, "raman_active": true, "kinetic_energy": "O 64%, Sc 36%"}, {"frequency_cm-1": 438, "symmetry": "Eg", "relative_intensity": null, "raman_active": true, "kinetic_energy": "O 85%", "motion": "stretches Sc–O"}, {"frequency_cm-1": 447, "symmetry": "A2u (∥ c)", "relative_intensity": 100, "raman_active": false, "kinetic_energy": "O 72%, Cu 21%", "motion": "stretches Sc–O and Cu–O"}, {"frequency_cm-1": 449, "symmetry": "Eu (⊥ c)", "relative_intensity": 62, "raman_active": false, "kinetic_energy": "O 68%, Cu 22%", "motion": "stretches Cu–O"}, {"frequency_cm-1": 456, "symmetry": "A1u", "relative_intensity": null, "raman_active": false, "kinetic_energy": "O 99%", "motion": "stretches Sc–O"}, {"frequency_cm-1": 461, "symmetry": "B1u", "relative_intensity": null, "raman_active": false, "kinetic_energy": "O 85%", "motion": "stretches Cu–O"}, {"frequency_cm-1": 462, "symmetry": "A2g", "relative_intensity": null, "raman_active": false, "kinetic_energy": "O 83%", "motion": "stretches Cu–O and Sc–O"}, {"frequency_cm-1": 475, "symmetry": "Eg", "relative_intensity": null, "raman_active": true, "kinetic_energy": "O 79%, Cu 20%", "motion": "stretches Cu–O"}, {"frequency_cm-1": 484, "symmetry": "B2g", "relative_intensity": null, "raman_active": true, "kinetic_energy": "O 66%, Sc 33%"}, {"frequency_cm-1": 485, "symmetry": "B1u", "relative_intensity": null, "raman_active": false, "kinetic_energy": "O 87%", "motion": "stretches Cu–O"}, {"frequency_cm-1": 486, "symmetry": "B2u", "relative_intensity": null, "raman_active": false, "kinetic_energy": "O 93%", "motion": "stretches Sc–O"}, {"frequency_cm-1": 487, "symmetry": "A1g", "relative_intensity": null, "raman_active": true, "kinetic_energy": "O 100%", "motion": "stretches Cu–O"}, {"frequency_cm-1": 499, "symmetry": "Eu (⊥ c)", "relative_intensity": 7, "raman_active": false, "kinetic_energy": "O 96%", "motion": "stretches Sc–O"}, {"frequency_cm-1": 505, "symmetry": "B1g", "relative_intensity": null, "raman_active": true, "kinetic_energy": "O 95%", "motion": "stretches Sc–O"}, {"frequency_cm-1": 505, "symmetry": "A2u (∥ c)", "relative_intensity": 0, "raman_active": false, "kinetic_energy": "O 92%", "motion": "stretches Sc–O"}, {"frequency_cm-1": 506, "symmetry": "Eg", "relative_intensity": null, "raman_active": true, "kinetic_energy": "O 93%", "motion": "stretches Sc–O"}, {"frequency_cm-1": 507, "symmetry": "B1u", "relative_intensity": null, "raman_active": false, "kinetic_energy": "O 97%", "motion": "stretches Sc–O"}, {"frequency_cm-1": 508, "symmetry": "Eu (⊥ c)", "relative_intensity": 2, "raman_active": false, "kinetic_energy": "O 93%", "motion": "stretches Cu–O"}, {"frequency_cm-1": 513, "symmetry": "A2g", "relative_intensity": null, "raman_active": false, "kinetic_energy": "O 94%", "motion": "stretches Sc–O"}, {"frequency_cm-1": 515, "symmetry": "Eg", "relative_intensity": null, "raman_active": true, "kinetic_energy": "O 94%", "motion": "stretches Sc–O"}, {"frequency_cm-1": 520, "symmetry": "B2g", "relative_intensity": null, "raman_active": true, "kinetic_energy": "O 92%", "motion": "stretches Cu–O"}, {"frequency_cm-1": 524, "symmetry": "A2u (∥ c)", "relative_intensity": 6, "raman_active": false, "kinetic_energy": "O 92%", "motion": "stretches Sc–O"}, {"frequency_cm-1": 525, "symmetry": "A1g", "relative_intensity": null, "raman_active": true, "kinetic_energy": "O 89%", "motion": "stretches Cu–O"}, {"frequency_cm-1": 631, "symmetry": "Eu (⊥ c)", "relative_intensity": 57, "raman_active": false, "kinetic_energy": "O 96%", "motion": "stretches Sc–O"}, {"frequency_cm-1": 639, "symmetry": "A1u", "relative_intensity": null, "raman_active": false, "kinetic_energy": "O 96%", "motion": "stretches Sc–O"}, {"frequency_cm-1": 665, "symmetry": "Eg", "relative_intensity": null, "raman_active": true, "kinetic_energy": "O 95%", "motion": "stretches Sc–O"}, {"frequency_cm-1": 671, "symmetry": "B1g", "relative_intensity": null, "raman_active": true, "kinetic_energy": "O 98%", "motion": "stretches Sc–O"}, {"frequency_cm-1": 693, "symmetry": "B1u", "relative_intensity": null, "raman_active": false, "kinetic_energy": "O 96%", "motion": "stretches Sc–O"}]}, "structure": {"cell": {"a": 11.912, "c": 8.38}, "sites": [["Ba", "4c", 0, 0, 0], ["Ba", "8h", 0.223, 0.723, 0], ["Cu", "4b", 0, 0.5, 0.25], ["Cu", "8h", 0.3957, 0.8957, 0], ["Sc", "16j", 0.2416, 0, 0.25], ["O", "16i", 0.1277, 0.1277, 0.25], ["O", "16k", 0.0018, 0.264, 0], ["O", "16l", 0.1155, 0.6155, 0.2695]], "relaxed_in": "r²SCAN", "starting_structure": "a calculated one from the Materials Project"}, "ground_state": {"method": "r²SCAN", "program": "dft", "energy_above_hull_meV_per_atom": 0, "magnetic_order": "ferromagnetic", "kind_of_order_is_decided_in_this_method": false}, "notes_on_the_results": {"notes": ["The second strongest line, at 309 cm⁻¹, is 86% as strong as the strongest, so a small error could make them change places.", "The Born charges, as means over directions and each element's atoms, are 2.83 for Ba, 1.42 for Cu, 3.98 for Sc and −2.39 for O. A line's dipole needn't follow from the mean Born charges, since their principal values run from 0.39 to 1.97 for Cu and from −4.25 to −1.62 for O.", "The remaining notes are on the crystal's structure and ground state.", "The magnetic order is undecided, since the lowest states are too close to rank with confidence.", "The gap depends on the order: in r²SCAN and on the same k-points, another state, with opposed spins and no net moment, has a gap that is 0.18 eV wider.", "Without a U, the gap in r²SCAN of a compound with moments on an open d shell can be several times too narrow."]}, "run_times": {"this_property": ["r²SCAN finite-difference Γ-point phonons with their ground state (44 atoms, 32 k-points, spin-polarised): 36 min on 16 vCPUs (AMD EPYC).", "r²SCAN single point with Berry-phase polarisation, 25 runs (44 atoms, 4×4×4 k-mesh, spin-polarised): 4.3 to 12 min each on 16 vCPUs (AMD EPYC), summing to 3.4 h.", "HSE06 single point (44 atoms, 3×3×3 k-mesh, spin-polarised): 2.6 min on 16 vCPUs (AMD EPYC).", "HSE06 DFPT permittivity and Born charges with their ground state (44 atoms, 3×3×3 k-mesh, further k-points of its own for the field's response, spin-polarised): 22 min on 32 vCPUs (AMD EPYC).", "Together these used 76 vCPU-hours."]}}